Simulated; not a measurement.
{"formula": "BeTe", "space_group": "F-43m", "property": "point defect", "of": {"defect": "Mn on Be's site"}, "method": {"name": "HSE06 supercell at one k-point, with the atoms held where r²SCAN left them after a search in PBEsol, and corrected for its size", "program": "VASP 6.6.1, with our DFT code for the band gap and the permittivities, and pydefect 0.10.1 for the correction", "known_error": "Twelve levels of V to Ni in five semiconductors, none an oxide or halide, lay 0.2 eV too near the valence band on average and up to 0.75."}, "notes": ["Where Mn has a partly filled d or f shell, its levels are less sure, since its structures and spins are r²SCAN's, and a hybrid too can misplace such a shell.", "Only the nearest neighbours are listed, so longer bonds may be left out.", "The remaining notes are on the crystal's structure and ground state.", "The gap in r²SCAN is typically 20 to 30% too narrow, by our tests.", "With spin–orbit coupling a gap in r²SCAN is usually too narrow, so it needn't be nearer the real one than the gap without."], "caution": "Some of these results are doubtful; see the notes after them.", "structure": {"cell": {"a": 5.658}, "sites": [["Be", "4a", 0, 0, 0], ["Te", "4c", 0.25, 0.25, 0.25]], "relaxed_in": "r²SCAN", "starting_structure": "a calculated one from the Materials Project"}, "values": {"host_band_gap_eV": 2.7, "stable_charges": [0], "transition_levels": []}, "ground_state": {"method": "r²SCAN", "program": "our DFT code", "energy_above_hull_meV_per_atom": 0, "magnetic_order": "none"}, "notes_on_the_results": {"notes": ["Charges from +3 to −3 were calculated, in a supercell of 54 atoms whose images lie 12.0 Å apart. There, at one mean-value k-point, away from Γ, VASP relaxed 36 defect structures with PBEsol, and then, with r²SCAN, the best at each charge that the defect held. A relaxation stops, often at its first step in the second functional, once it is predicted to gain under 4 meV more in the first or 8 meV in the second, and that gain is counted. One that runs out of steps may have up to 50 meV left. The size correction (after Kumagai and Oba) uses a static permittivity of 8.2.", "VASP then ran HSE06 on three of the defect's structures and on the perfect cell, with the atoms held. Those are the states that were stable in r²SCAN or might become so, and the hybrid hasn't tested any other charge. The valence-band top is the perfect cell's highest level, moved by r²SCAN's step from its k-point to the true top, and the gap of 2.7 eV is HSE06's by our DFT code. These values leave out spin–orbit coupling, which narrows the ground state's gap by 0.29 eV.", "The defect is neutral at every Fermi level, with no level found in the gap. No positive state was found to be stable in the gap. No negative state was found to be stable in the gap (though the crossing (0/−1) lies only 0.34 eV inside the conduction band).", "Counting from the valence-band top, the study from r²SCAN's energies, in the same gap, has no level in the gap.", "At a charge of 0, with five unpaired electrons and 98% of the atoms' spin on one Mn, it has 4 Te at 2.65 Å, where Be had 4 Te at 2.45 Å.", "In HSE06 some of the charge is in a band at a charge of +1, so that state is left out.", "HSE06 often makes so wide a gap too narrow, by a few tenths of an eV or, in the widest, by over 2 eV, so levels may lie further from one edge or both than is given, and one just inside the true gap may be missed."]}, "run_times": {"this_property": ["Our DFT code, r²SCAN single point (2 atoms, 6×6×6 k-mesh): 3 s on 4 vCPUs (Intel Xeon).", "Our DFT code, HSE06 single point (2 atoms, 6×6×6 k-mesh): 4 s on 16 vCPUs (Intel Xeon).", "Our DFT code, r²SCAN single point with band energies (2 atoms, 7×7×7 k-mesh, bands at 4 k-points): 6 s on 4 vCPUs (Intel Xeon).", "Our DFT code, r²SCAN DFPT Γ-point phonons, permittivity and Born charges with their ground state (2 atoms, 6×6×6 k-mesh, 6×6×6 k-mesh for the density and further k-points of its own for the field's response): 9 s on 4 vCPUs (Intel Xeon).", "pydefect, finite-size charge corrections, 40 runs: 2 s each on 4 vCPUs, summing to 80 s.", "Its runs, timed or not, include those on the perfect crystal, and the semilocal search for the defect's structures."]}}